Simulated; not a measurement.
{"formula": "TlBr", "space_group": "Pm-3m", "property": "the optical frequencies, with the atoms that move in each", "method": {"name": "lattice dynamics at Γ, starting from the crystal as relaxed in PBE0", "program": "our DFT code", "run_in": "PBE0", "as_run": ["Our DFT code calculated the vibrations at Γ by perturbation theory in PBE0, for the relaxed crystal."], "in_general": "The harmonic frequencies at the zone centre of the primitive cell are calculated in the ground state's own method and magnetic order, for a metal or an insulator. They leave out the longitudinal shift, anharmonicity and the rest of the zone, so they can't show that a crystal is stable. Against 15 or more crystals' measurements, r²SCAN's and HSE06's highest frequency was typically 2 or 3% off, more if soft. Our DFT code gives the force constants, or VASP the forces on displaced atoms, from which our own scripts take them. The scripts impose the crystal's symmetry and the acoustic sum rule, and find the modes."}, "notes": ["Our DFT code calculated the vibrations at Γ by perturbation theory in PBE0, for the relaxed crystal."], "values": {"lowest_optical_vibration_at_Γ_in_cm⁻¹": 23, "highest_vibration_at_Γ_without_the_longitudinal_shift_in_cm⁻¹": 23}, "structure": {"cell": {"a": 4.027}, "sites": [["Tl", "1a", 0, 0, 0], ["Br", "1b", 0.5, 0.5, 0.5]], "relaxed_in": "PBE0", "starting_structure": "a measured one from the Crystallography Open Database"}, "notes_on_the_results": {"notes": ["Optical vibrations at Γ in cm⁻¹: 23 (×3). Its kinetic energy is 72% Br and 28% Tl. In a polar crystal these are the transverse frequencies.", "Each element's frequency in cm⁻¹, if one of its atoms moved in every primitive cell, all in step, with the other atoms held, as a root mean square over sites and directions: Tl 12 and Br 19. The root mean square of all the frequencies at Γ, with the three acoustic ones as zero, is 16 cm⁻¹."]}, "run_times": {"this_calculation": ["Our DFT code, PBE0 DFPT Γ-point phonons with their ground state (2 atoms, 256 k-points): 68 s on 16 vCPUs (Intel Xeon)."]}}